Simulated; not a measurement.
{"formula": "MnSiO3", "space_group": "P2_1/c", "property": "phonon spectrum", "method": {"name": "harmonic phonons by finite displacements in r²SCAN+U", "program": "The DFT code for the forces and phonopy 4.13 for the interpolation, with our own scripts for the force constants and sums", "known_error": "In our tests of r²SCAN on magnetic insulators, mostly with a U, the highest optical frequency at Γ, without any longitudinal shift, was typically 1% from the measured one and at worst 35% (17 crystals), and the entropy, which lacks the spins' part, up to 22% too low (4)."}, "notes": ["The force constants are from frozen waves at 8 distinct wavevectors, on a superlattice that is at least 10 Å across.", "The LO–TO splitting is from Born charges and ε∞ found by perturbation theory with PBEsol+U, on the crystal as relaxed in PBEsol+U, with a U of 3.9 eV on Mn, so the longitudinal modes and the highest frequency are less sure than the rest.", "The sums over the modes are given whether or not the crystal survives to each temperature, and leave out anharmonicity, thermal expansion and the spins' part.", "An instability between the calculated wavevectors could be missed, as could a weak one to a uniform strain.", "The Debye temperature is that of a Debye spectrum with the same mean frequency, and can lie far from the usual one, which rests on the sound waves.", "The dispersion's lines are in the reciprocal axes of the conventional cell, and run from Γ up to the wave that doubles the primitive cell. A point with * is interpolated, which is least sure for the lowest branches, and can make a real mode imaginary. At ζ = 0 the longitudinal modes have their shift for that direction. Only the lowest and the highest modes are listed, and … stands for the rest.", "Wavevectors q are in the reciprocal axes of the conventional cell.", "The remaining notes are on the crystal's structure and ground state.", "The measured crystal that matches it was made under high pressure, and may be only metastable at normal pressure.", "In our tests on oxides of divalent Mn or Ni, the gap in r²SCAN with a U was mostly too narrow, by up to 1.8 eV.", "r²SCAN+U can choose the wrong magnetic order, or give one to a crystal that really has none."], "values": {"has_imaginary_modes": false, "highest_frequency_cm-1": 1103, "optical_frequencies_at_gamma_cm-1": [64, 74, 95, 100, 101, 108, 110, 115, 117, 122, 124, 126, 128, 132, 138, 139, 140, 143, 147, 158, 161, 164, 175, 177, 191, 202, 204, 205, 209, 211, 215, 233, 237, 243, 247, 252, 260, 263, 267, 269, 272, 272, 287, 290, 291, 292, 294, 296, 322, 324, 334, 335, 342, 343, 348, 357, 364, 373, 388, 390, 394, 401, 411, 415, 418, 437, 441, 445, 449, 462, 464, 476, 476, 484, 487, 497, 498, 499, 503, 514, 516, 524, 525, 533, 549, 610, 623, 645, 646, 725, 727, 733, 740, 866, 867, 881, 894, 914, 914, 916, 917, 949, 953, 967, 969, 971, 972, 980, 987, 987, 993, 996, 1000, 1020, 1030, 1053, 1102], "frequencies_at_zone_boundary_cm-1": {"q = (0, 1/2, 0)": [54, 54, 68, 68, 89, 89, 99, 99, 101, 101, 116, 116, 121, 121, 128, 128, 135, 135, 144, 144, 146, 146, 155, 155, 170, 170, 184, 184, 188, 188, 211, 211, 226, 226, 234, 234, 243, 243, 261, 261, 263, 263, 278, 278, 286, 286, 290, 290, 295, 295, 308, 308, 330, 330, 340, 340, 350, 350, 361, 361, 374, 374, 383, 383, 412, 412, 420, 420, 444, 444, 455, 455, 466, 466, 471, 471, 492, 492, 500, 500, 511, 511, 517, 517, 524, 524, 543, 543, 616, 616, 646, 646, 729, 729, 736, 736, 872, 872, 893, 893, 914, 914, 916, 916, 952, 952, 967, 967, 980, 980, 984, 984, 988, 988, 997, 997, 1038, 1038, 1102, 1102], "q = (1/2, 0, 0)": [55, 57, 61, 62, 88, 93, 100, 102, 103, 105, 113, 115, 118, 120, 120, 131, 132, 133, 138, 141, 144, 147, 155, 159, 162, 170, 191, 192, 194, 198, 211, 215, 219, 224, 229, 232, 237, 245, 246, 257, 258, 266, 272, 278, 279, 283, 284, 294, 295, 308, 321, 324, 325, 339, 339, 342, 347, 361, 362, 364, 377, 382, 391, 395, 398, 404, 413, 418, 439, 439, 449, 450, 463, 467, 469, 475, 485, 490, 495, 495, 499, 508, 509, 514, 518, 534, 536, 549, 624, 626, 645, 646, 725, 727, 733, 740, 869, 875, 878, 881, 914, 914, 933, 945, 949, 955, 968, 974, 974, 977, 981, 982, 986, 992, 1000, 1016, 1030, 1053, 1091, 1098], "q = (1/2, 1/2, 0)": [65, 65, 74, 74, 85, 85, 92, 92, 102, 102, 110, 110, 122, 122, 128, 128, 142, 142, 147, 147, 151, 151, 167, 167, 177, 177, 178, 178, 184, 184, 207, 207, 226, 226, 230, 230, 244, 244, 254, 254, 256, 256, 272, 272, 277, 277, 289, 289, 304, 304, 309, 309, 331, 331, 344, 344, 359, 359, 362, 362, 374, 374, 381, 381, 408, 408, 422, 422, 445, 445, 455, 455, 462, 462, 469, 469, 494, 494, 498, 498, 504, 504, 514, 514, 530, 530, 540, 540, 619, 619, 645, 645, 729, 729, 735, 735, 873, 873, 880, 880, 914, 914, 940, 940, 953, 953, 964, 964, 975, 975, 982, 982, 990, 990, 1010, 1010, 1034, 1034, 1097, 1097], "q = (0, 1/2, 1/2)": [75, 75, 83, 83, 98, 98, 113, 113, 123, 123, 129, 129, 132, 132, 132, 132, 148, 148, 161, 161, 172, 172, 185, 185, 192, 192, 194, 194, 205, 205, 216, 216, 227, 227, 238, 238, 245, 245, 261, 261, 271, 271, 277, 277, 285, 285, 289, 289, 302, 302, 303, 303, 308, 308, 316, 316, 356, 356, 378, 378, 378, 378, 389, 389, 407, 407, 410, 410, 425, 425, 434, 434, 456, 456, 479, 479, 482, 482, 487, 487, 528, 528, 529, 529, 540, 540, 547, 547, 653, 653, 656, 656, 679, 679, 681, 681, 887, 887, 890, 890, 916, 916, 920, 920, 964, 964, 978, 978, 986, 986, 988, 988, 1014, 1014, 1020, 1020, 1035, 1035, 1049, 1049], "q = (1/2, 1/2, 1/2)": [79, 79, 87, 87, 100, 100, 106, 106, 118, 118, 118, 118, 132, 132, 133, 133, 155, 155, 156, 156, 178, 178, 179, 179, 194, 194, 201, 201, 209, 209, 215, 215, 232, 232, 233, 233, 252, 252, 260, 260, 268, 268, 272, 272, 287, 287, 288, 288, 300, 300, 301, 301, 310, 310, 316, 316, 357, 357, 363, 363, 389, 389, 392, 392, 411, 411, 416, 416, 419, 419, 433, 433, 460, 460, 469, 469, 485, 485, 488, 488, 526, 526, 531, 531, 541, 541, 547, 547, 652, 652, 655, 655, 679, 679, 681, 681, 888, 888, 890, 890, 911, 911, 917, 917, 969, 969, 973, 973, 996, 996, 998, 998, 1005, 1005, 1014, 1014, 1036, 1036, 1049, 1049], "q = (1/2, 0, 1/2)": [82, 82, 90, 90, 98, 98, 111, 111, 113, 113, 122, 122, 129, 129, 135, 135, 155, 155, 168, 168, 171, 171, 181, 181, 185, 185, 198, 198, 209, 209, 211, 211, 237, 237, 242, 242, 250, 250, 257, 257, 263, 263, 276, 276, 285, 285, 292, 292, 299, 299, 302, 302, 309, 309, 315, 315, 355, 355, 364, 364, 385, 385, 393, 393, 412, 412, 417, 417, 420, 420, 439, 439, 449, 449, 464, 464, 481, 481, 499, 499, 524, 524, 532, 532, 540, 540, 555, 555, 645, 645, 656, 656, 677, 677, 685, 685, 888, 888, 890, 890, 911, 911, 918, 918, 969, 969, 975, 975, 989, 989, 994, 994, 1010, 1010, 1015, 1015, 1035, 1035, 1052, 1052], "q = (0, 0, 1/2)": [92, 92, 95, 95, 99, 99, 109, 109, 112, 112, 124, 124, 132, 132, 135, 135, 153, 153, 158, 158, 174, 174, 180, 180, 186, 186, 198, 198, 204, 204, 220, 220, 223, 223, 240, 240, 254, 254, 258, 258, 268, 268, 275, 275, 280, 280, 290, 290, 302, 302, 306, 306, 308, 308, 316, 316, 356, 356, 365, 365, 386, 386, 395, 395, 406, 406, 417, 417, 423, 423, 435, 435, 441, 441, 473, 473, 488, 488, 494, 494, 525, 525, 533, 533, 534, 534, 558, 558, 643, 643, 661, 661, 679, 679, 683, 683, 883, 883, 895, 895, 909, 909, 927, 927, 963, 963, 979, 979, 985, 985, 990, 990, 998, 998, 1029, 1029, 1037, 1037, 1049, 1049]}, "dispersion_cm-1": {"(ζ, 0, 0)": {"ζ = 0": [0, 0, 0, 64, 74, 95, 101, 101, 108, 110, 115, 117, 122, 124, 126, 129, 132, "…", 1020, 1030, 1053, 1076, 1103], "ζ = 1/4*": [32, 32, 61, 68, 71, 94, 98, 100, 103, 110, 113, 118, 119, 120, 122, "…", 1018, 1030, 1053, 1083, 1102], "ζ = 1/2": [55, 57, 61, 62, 88, 93, 100, 102, 103, 105, 113, 115, 118, 120, 120, "…", 1016, 1030, 1053, 1091, 1098]}, "(0, ζ, 0)": {"ζ = 0": [0, 0, 0, 64, 74, 95, 100, 101, 108, 110, 115, 117, 122, 124, 126, 128, 132, "…", 1000, 1026, 1053, 1096, 1102], "ζ = 1/4*": [32, 36, 50, 63, 79, 97, 99, 101, 103, 112, 115, 117, 120, 121, 125, "…", 999, 1029, 1049, 1098, 1103], "ζ = 1/2": [54, 54, 68, 68, 89, 89, 99, 99, 101, 101, 116, 116, 121, 121, 128, 128, 135, 135, 144, 144, 146, 146, 155, 155, 170, 170, 184, 184, 188, 188, "…", 984, 984, 988, 988, 997, 997, 1038, 1038, 1101, 1101]}, "(0, 0, ζ)": {"ζ = 0": [0, 0, 0, 64, 74, 95, 100, 101, 108, 111, 115, 117, 122, 124, 126, 131, 132, "…", 1020, 1030, 1041, 1053, 1103], "ζ = 1/4*": [52, 57, 81, 85, 99, 103, 107, 113, 116, 118, 120, 123, 123, 131, 137, "…", 1013, 1037, 1043, 1046, 1079], "ζ = 1/2": [92, 92, 95, 95, 99, 99, 109, 109, 112, 112, 123, 123, 132, 132, 135, 135, 153, 153, 158, 158, 174, 174, 180, 180, 186, 186, 198, 198, 204, 204, "…", 990, 990, 998, 998, 1029, 1029, 1037, 1037, 1049, 1049]}}, "density_of_states": {"bin_width_cm-1": 100, "percent_of_modes": [5, 19, 17, 12, 12, 7, 4, 2, 3, 11, 6, 0]}, "mean_frequency_cm-1": 452, "mean_frequency_by_element_cm-1": {"Mn": 188, "Si": 583, "O": 496}, "debye_temperature_of_the_mean_frequency_K": 867, "widest_gap_cm-1": 126, "branch_groups": [{"branches": 88, "range_cm-1": [0, 577], "kinetic_energy_percent": {"O": 59, "Mn": 27, "Si": 14}}, {"branches": 8, "range_cm-1": [610, 740], "kinetic_energy_percent": {"Si": 53, "O": 46}}, {"branches": 24, "range_cm-1": [866, 1103], "kinetic_energy_percent": {"O": 70, "Si": 30}}], "zero_point_energy_meV_per_atom": 84.1, "vibrational_free_energy_meV_per_atom": {"50 K": 84, "100 K": 83, "200 K": 75, "298 K": 61, "600 K": -15, "1000 K": -169}, "vibrational_entropy_J_per_K_mol_atoms": {"50 K": 1.0, "100 K": 4.0, "200 K": 10.9, "298 K": 16.9, "600 K": 30.8, "1000 K": 42.5}, "isochoric_heat_capacity_J_per_K_mol_atoms": {"50 K": 2.4, "100 K": 6.8, "200 K": 13.2, "298 K": 17.0, "600 K": 22.0, "1000 K": 23.8}, "isochoric_specific_heat_at_298_K_J_per_g_K": 0.649, "mean_on_site_force_constant_N_per_m": {"Mn": 149, "Si": 720, "O": 313}, "rms_displacement_along_one_axis_at_298_K_Å": {"Mn": 0.089, "Si": 0.07, "O": 0.091}, "rms_displacement_along_one_axis_at_0_K_Å": {"Mn": 0.046, "Si": 0.041, "O": 0.057}, "rms_displacement_by_axis_at_298_K_Å": {"Mn": {"a": 0.088, "b": 0.091, "c": 0.082}, "Si": {"a": 0.066, "b": 0.077, "c": 0.066}, "O": {"a": 0.084, "b": 0.1, "c": 0.086}}}, "measured": ["Measured on MnSiO3 (rhodonite, P-1): heat capacity 86.4 J/(mol K) (298.15 K).", "Measured on MnSiO3 (P-1): heat capacity 20.66 cal/(mol K) (298 K, crystalline).", "Measured on MnSiO3 (rhodonite, P-1): standard entropy 102.5 J/(mol K) (298.15 K).", "Measured on MnSiO3 (P-1): standard entropy 102.5 J/(mol K) (298 K).", "Measured on MnSiO3 (rhodonite (triclinic pyroxenoid), P-1): standard entropy 100 J/(mol K) (298 K, adiabatic calorimetry)."], "structure": {"cell": {"a": 9.616, "b": 9.234, "c": 5.318, "beta": 102.89}, "sites": [["Mn", "4e", 0.2481, 0.0122, 0.4797], ["Mn", "4e", 0.249, 0.649, 0.4836], ["Si", "4e", 0.0505, 0.1653, 0.8004], ["Si", "4e", 0.4552, 0.1628, 0.2414], ["O", "4e", 0.1013, 0.213, 0.1081], ["O", "4e", 0.1225, 0.6593, 0.77], ["O", "4e", 0.1297, 0.0182, 0.7548], ["O", "4e", 0.3722, 0.6615, 0.1945], ["O", "4e", 0.3801, 0.0071, 0.2187], ["O", "4e", 0.3968, 0.2404, 0.4792]], "relaxed_in": "r²SCAN+U (U = 1.7 eV on Mn)", "starting_structure": "a measured one from the Crystallography Open Database"}, "ground_state": {"method": "r²SCAN+U", "program": "dft", "energy_above_hull_meV_per_atom": 0, "magnetic_order": "antiferromagnetic"}, "notes_on_the_results": {"notes": ["The optical frequencies at Γ are without the shift of the longitudinal modes, which takes none above the highest.", "The zone's boundary is listed only where a wave doubles the cell. The softest mode there has 41% of its kinetic energy on Mn, 38% on O and 21% on Si. O moves furthest.", "The forces are those of its calculated antiferromagnetic order at 0 K."]}, "run_times": {"this_property": ["r²SCAN+U single point, 271 runs (spin-polarised): from 30 s (40 atoms, 48 k-points) to 2.7 min (80 atoms, 24 k-points) on 16 vCPUs (AMD EPYC), summing to 6.9 h.", "PBEsol+U single point (40 atoms, 20 k-points, spin-polarised): 45 s on 4 vCPUs (AMD EPYC).", "PBEsol+U single point (40 atoms, 84 k-points, spin-polarised): 40 s on 16 vCPUs (AMD EPYC).", "PBEsol+U relaxation (40 atoms, 20 k-points, spin-polarised, 8 steps): 38 s on 16 vCPUs (AMD EPYC).", "PBEsol+U single point with band energies, 3 runs (40 atoms, 84 k-points, spin-polarised): from 27 s (bands at 10 k-points) to 1.7 min (bands at 81 k-points) on 16 vCPUs (AMD EPYC), summing to 3.2 min.", "PBEsol+U DFPT permittivity and Born charges with their ground state (40 atoms, 20 k-points, 24-point k-mesh for the field's response in a reduced basis, spin-polarised): 6.5 min on 16 vCPUs (AMD EPYC).", "phonopy, phonon spectrum and thermal properties from given force constants (40 atoms): 11 s on 4 vCPUs (AMD EPYC).", "phonopy, phonon density of states from given force constants (40 atoms): 5 s on 4 vCPUs (AMD EPYC).", "phonopy, phonon dispersion from given force constants (40 atoms): 2 s on 4 vCPUs (AMD EPYC).", "Together these used 113 vCPU-hours."]}}